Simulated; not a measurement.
{"formula": "Hf3Pt12Sn", "space_group": "P4/mmm", "property": "Mössbauer parameters", "of": {"nucleus": "119Sn"}, "method": {"name": "r²SCAN", "program": "dft", "known_error": "In our tests its isomer shifts missed 27 measured ones by 0.12 mm/s on average, and its splittings were typically a quarter off, and too large for tin(II)."}, "notes": ["The parameters are for atoms at rest. Velocities are for the γ ray of 23.87 keV. The splitting has the sign of eQVzz, for the excited level's tabulated quadrupole moment Q of −132 mb (Stone, IAEA, INDC(NDS)-0833, 2021).", "The isomer shift is against CaSnO₃ or SnO₂, from the density at the nucleus by a straight line that is fitted to the measured shifts of 27 sites. How well it ranks similar crystals hasn't been tested.", "Spin–orbit coupling is left out, which can move the gradients at and beside Hf, Pt and Sn. In our tests it moved some heavy elements' by next to nothing, and Bi's in Bi₂Se₃ by over half."], "values": {"sites": {"Sn": {"isomer_shift_mm_per_s": 1.45, "quadrupole_splitting_mm_per_s": -0.21, "Vzz_1e21_V_per_m2": 2.52, "asymmetry": 0, "Vzz_axis": "along c"}}}, "structure": {"cell": {"a": 4.009, "c": 16.077}, "sites": [["Hf", "1a", 0, 0, 0], ["Hf", "2g", 0, 0, 0.2495], ["Pt", "1c", 0.5, 0.5, 0], ["Pt", "1d", 0.5, 0.5, 0.5], ["Pt", "2h", 0.5, 0.5, 0.2487], ["Pt", "4i", 0, 0.5, 0.1242], ["Pt", "4i", 0, 0.5, 0.3713], ["Sn", "1b", 0, 0, 0.5]], "relaxed_in": "r²SCAN", "starting_structure": "a guess, made by putting other elements into another crystal's structure, and relaxing or resizing it with learned potentials"}, "ground_state": {"method": "r²SCAN", "program": "dft", "energy_above_hull_meV_per_atom": 0, "magnetic_order": "none"}, "notes_on_the_results": {"notes": ["By Löwdin's projections, Sn's valence shell holds 1.45 s and 2.63 p electrons, of which the p orbital along the axis of Vzz holds 0.88 electrons, and the two across it 0.88 each on average. These counts move charge from anions to cations, so they compare only between sites with like neighbours, and to about 0.03 electron. In our tests an imbalance of under 0.2 electron followed the gradient poorly. In a few test crystals an s electron was worth about +3.6 mm/s of shift, and a p electron −0.4."]}, "run_times": {"this_property": ["r²SCAN single point with electric field gradients (16 atoms, 726 k-points): 33 s on 16 vCPUs (Intel Xeon).", "r²SCAN single point with electric field gradients (16 atoms, 324 k-points): 64 s on 4 vCPUs (Intel Xeon).", "r²SCAN single point (16 atoms, 864 k-points): 45 s on 16 vCPUs (Intel Xeon).", "Together these used 25 vCPU-minutes."]}}